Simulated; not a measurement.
{"formula": "Hf2Pt2InBi", "space_group": "I-42d", "property": "effective masses", "method": {"name": "r²SCAN without spin–orbit coupling or phonons, as the bare bands' conductivity masses, averaged over each edge's carriers at 300 K", "program": "The DFT code and BoltzTraP2 26.3.1", "known_error": "In our tests against HSE06 with spin–orbit coupling, r²SCAN's mean masses were 8% off for the electrons of 12 semiconductors and 13% off for the holes of nine, which were mostly too light."}, "notes": ["A carrier's mass is the harmonic mean over directions.", "The distance to the next band is the least at one k-point, among the states within 0.1 eV of the edge.", "Spin–orbit coupling on its heavy atoms can change the masses markedly.", "Spin–orbit coupling splits a degenerate valence top, and can make the holes' density-of-states mass lighter.", "The remaining notes are on the crystal's structure and ground state.", "In an intermetallic compound, boride, carbide or silicide of a transition metal, the gap in r²SCAN can be too wide as well as too narrow.", "With spin–orbit coupling a gap in r²SCAN is usually too narrow, so it needn't be nearer the real one than the gap without."], "structure": {"cell": {"a": 6.408, "c": 12.845}, "sites": [["Hf", "8c", 0, 0, 0.2445], ["Pt", "8d", 0.2455, 0.25, 0.125], ["In", "4a", 0, 0, 0], ["Bi", "4b", 0, 0, 0.5]], "relaxed_in": "r²SCAN", "starting_structure": "a calculated one from the Open Quantum Materials Database"}, "values": {"electron_mass_mₑ": 0.74, "electron_masses_by_direction_mₑ": {"in the ab plane": 0.71, "along c": 0.8}, "electron_density_of_states_mass_mₑ": 1.1, "effective_density_of_conduction_states_at_300_K_per_cm3": 3.1e+19, "conduction_bottom_at": "Γ", "distance_to_the_next_conduction_band_eV": 0.0, "hole_mass_mₑ": 0.69, "hole_masses_by_direction_mₑ": {"in the ab plane": 0.69, "along c": 0.7}, "hole_density_of_states_mass_mₑ": 2.2, "effective_density_of_valence_states_at_300_K_per_cm3": 8e+19, "valence_top_at": "Γ", "distance_to_the_next_valence_band_eV": 0.0}, "ground_state": {"method": "r²SCAN", "program": "dft", "energy_above_hull_meV_per_atom": 0, "magnetic_order": "none"}, "notes_on_the_results": {"notes": ["Two bands meet at the valence top."]}, "run_times": {"this_property": ["r²SCAN single point with band energies (12 atoms, 5×5×5 k-mesh, bands at 27 k-points): 39 s on 4 vCPUs (AMD EPYC).", "r²SCAN single point with band energies, 5 runs (12 atoms, 5×5×5 k-mesh): from 37 s (bands at 262 k-points) to 54 s (bands at 320 k-points) on 16 vCPUs (AMD EPYC), summing to 3.6 min.", "BoltzTraP2, band interpolation and Boltzmann transport (12 atoms, 7 bands, 638 irreducible k-points): 12 s on 4 vCPUs (Intel Xeon).", "Together these used 62 vCPU-minutes."]}}